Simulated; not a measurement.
{"formula": "Zn2(TeO3)Cl2", "space_group": "Pccn", "property": "Bader charges", "method": {"name": "r²SCAN+rVV10, with Bader's analysis of the density", "program": "our DFT code", "known_error": "In our tests on over 100 crystals, our DFT code's and VASP's mean charges of an element differed by 0.01 e in the median, and by about 0.3 e at most, in perchlorates, where our DFT code's match a calculation with all the electrons."}, "notes": ["Sites are numbered by element in the order of the structure's list, and are given only where an element's atoms differ by 0.05 e or more.", "A Bader charge is not an oxidation state: in a salt it's usually smaller, and in an alloy it also counts how the atoms share the space.", "Our own script averages the atoms' charges, and gives any maximum of the density on a bond between two like atoms of a non-metal or metalloid to those atoms.", "The values leave out spin–orbit coupling.", "The remaining notes are on the crystal's structure and ground state.", "The gap in r²SCAN+rVV10 is typically 20 to 30% too narrow, by our tests."], "structure": {"cell": {"a": 10.393, "b": 15.364, "c": 7.58}, "sites": [["Zn", "8e", 0.0057, 0.1112, 0.1603], ["Zn", "8e", 0.2385, 0.026, 0.3972], ["Te", "8e", 0.0266, 0.0993, 0.7051], ["Cl", "8e", 0.0873, 0.2124, 0.337], ["Cl", "8e", 0.2046, 0.6239, 0.4234], ["O", "8e", 0.0576, 0.0109, 0.309], ["O", "8e", 0.085, 0.0824, 0.9375], ["O", "8e", 0.1903, 0.058, 0.6422]], "relaxed_in": "r²SCAN+rVV10", "starting_structure": "a measured one from the Crystallography Open Database"}, "values": {"mean_charges_e": {"Zn": 1.32, "Te": 2.36, "Cl": -0.65, "O": -1.23}, "charges_of_unlike_sites_e": {"Zn1": 1.27, "Zn2": 1.36}, "mean_basin_volumes_Å3": {"Zn": 10.8, "Te": 20.0, "Cl": 32.3, "O": 14.0}}, "ground_state": {"method": "r²SCAN+rVV10", "program": "our DFT code", "energy_above_hull_meV_per_atom": 0, "magnetic_order": "none"}, "notes_on_the_results": {"notes": ["The basins leave out 2% of the cell, where the density is under 0.001 electrons per bohr³."]}, "run_times": {"this_property": ["Our DFT code, r²SCAN+rVV10 single point with Bader charges (64 atoms, 36 k-points): 89 s on 16 vCPUs (Intel Xeon)."]}}